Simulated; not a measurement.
{"fragment": "CH3CHNCH3", "formula": "C3H7N", "face": "NiAl(110)", "about": "Part of a network of reactions for the thermal atomic layer deposition of NiAl on itself. The slab was cut from the crystal at rev-vdW-DF2's lattice (a = 2.881 Å), and is 6.2 Å thick, with its lowest 50% of atoms held and Al and Ni outermost. In rev-vdW-DF2 it had the lowest surface energy of 8 endings of 5 low-index faces that aren't polar, each in its smallest cell, at chemical potentials midway between those of the film's equilibria with its two neighbouring solids. In rev-vdW-DF2's tests of this slab with Cl, CO and an adatom, a finer k-mesh than the energies' moved an energy of adsorption by up to 0.02 eV (1.2%), a wider cell (where the site was the same) by 0.01 eV (1.1%), and more held layers by 0.04 eV (2.9%), where the percentages are of those energies' mean size.", "method": "Plane-wave PAW DFT. rev-vdW-DF2 made the structures and vibrations, from starts that learned potentials proposed, and r²SCAN+rVV10, optB88-vdW and RPBE are single points on those structures. optB88-vdW is close kin to rev-vdW-DF2, so their agreement shows little, and RPBE has no dispersion, so it binds large fragments too weakly. A star marks what is adsorbed. Each fragment is alone in its cell on a clean face, where a film that grows is crowded and rough. Energies are electronic, with no zero-point energy unless they say so. The slab is Al32Ni32, with its lowest 32 atoms held, in a cell of 0.94 nm² by 25 Å, with a dipole correction. Its k-mesh is 2×2 shifted for structures and 3×3 for energies, which are extrapolated from a Gaussian smearing of 0.2 eV. Each energy had a search for lower electronic states. rev-vdW-DF2's also tested for a magnet, and the other methods have spin only where it found one. Free molecules and solids were relaxed in rev-vdW-DF2 too, in cells and meshes of their own, and each method has one cutoff for them and the slab. Atoms count as bonded within 1.22 times the sum of their covalent radii plus 0.1 Å, and hollows of different stacking aren't told apart. Wavenumbers are with the slab held still, so by the reduced mass the stretch of a bond to one of its atoms is too low, by up to about half where that atom is much the lighter.", "search": "The learned potential PET-MAD relaxed 112 starts, which were made by docking it at random sites. It then tried 64 changes to the lowest. Another learned potential relaxed 144 more starts. DFT relaxed 5 of the proposed structures.", "known_errors": ["Against 9 binding energies of H, O and small molecules on Ru, Rh and Ir, derived from measurements, the mean absolute error was 0.33 eV (29% of the mean size) in rev-vdW-DF2, 0.49 (43%) in r²SCAN+rVV10, 0.33 (29%) in optB88-vdW and 0.29 (25%) in RPBE. In rev-vdW-DF2, all of them were too strong. RPBE's error is mostly that of NH₃ and two alkanes, which it binds too weakly or not at all. In rev-vdW-DF2, 7 differences between them of over 0.2 eV (0.61 on average) were 25% off, and 100% had the right sign. So rev-vdW-DF2 missed our pass mark (0.2 eV and 25%, with differences under 50% off and 85% right in sign). Trends between faces are barely tested. No measured case had a halogen, a precursor or a large ligand, or was on Mo or a compound.", "A random 75 early fragments were searched again, about three times as hard and from another seed. In rev-vdW-DF2 that found a state over 0.1 eV lower (3% of a mean formation energy) in 6 of them, by at most 0.8 eV. The larger ones among them had had about 50 to 65 starts on PET-MAD, where later ones have 112."], "adsorption_energy_eV": {"reaction": "CH3CHNCH3(g) → CH3CHNCH3*", "rev-vdW-DF2": -0.98, "r²SCAN+rVV10": -1.09, "optB88-vdW": -1.04, "RPBE": -0.24, "range": "0.85 eV, 101% of their mean size (0.11 eV without RPBE)", "signs": "agree"}, "formation_energy_eV": {"reaction": "3 CH4(g) + NH3(g) → CH3CHNCH3* + 4 H2(g)", "rev-vdW-DF2": 2.48, "r²SCAN+rVV10": 2.82, "optB88-vdW": 2.37, "RPBE": 3.56, "range": "1.19 eV, 42% of their mean size (0.45 eV without RPBE)", "signs": "agree"}, "desorption": {"about": "Whole, by detailed balance with an ideal gas, assuming that every collision sticks with no barrier, on 15 sites a nm². It may react sooner. The adsorbate's atoms vibrate harmonically on a rigid slab, with imaginary modes and those under 50 cm⁻¹ raised to that, which understates the entropy of what is loosely bound.", "°C": [200, 300, 400], "rev-vdW-DF2_zero_point_change_on_adsorbing_eV": 0.05, "free_energy_of_adsorption_at_10_Pa_eV": {"rev-vdW-DF2": [0.25, 0.48, 0.72], "r²SCAN+rVV10": [0.13, 0.37, 0.61], "optB88-vdW": [0.18, 0.42, 0.66]}, "log10_rate_constant_per_s": {"rev-vdW-DF2": [6.7, 8.2, 9.3], "r²SCAN+rVV10": [5.4, 7.2, 8.5], "optB88-vdW": [6.0, 7.7, 8.9], "range": [1.3, 1.0, 0.8]}, "unbound_at_this_structure_or_too_weakly_bound_for_a_rate_in": ["RPBE"]}, "in_rev-vdW-DF2": {"bonded": "N to 1 Al", "bonds_to_the_slab_Å": {"N7–Al(s)": [2.07]}, "own_bonds_Å": {"C1–C5": 1.49, "C5–N7": 1.29, "N7–C8": 1.46}, "bader_charge_e": -0.11, "bader_charges_e": {"C1": 0.01, "C5": 0.65, "N7": -1.32, "C8": 0.3}, "work_function_eV": {"clean": 4.89, "with_it": 3.32}, "largest_move_of_a_slab_atom_Å": 0.23, "wavenumbers_cm-1": "20 43 60 68 105 158 171 194 323 439 626 782 902 989 1041 1076 1086 1139 1336 1371 1382 1410 1417 1432 1438 1630 2914 2934 2946 2979 2990 3005 3043", "poses_and_their_eV_above_it_on_the_structures_mesh": [["N to 1 Al", 0.0], ["C to 1 Ni; N to 2 Al", 0.03], ["C to 1 Al; N to 1 Al and 1 Ni", 0.03], ["C to 1 Ni; N to 1 Al and 1 Ni", 0.16]], "structure_Å": "C1 0.00 0.00 4.40; H2 -0.42 -0.88 4.92; H3 -0.51 0.89 4.80; H4 1.07 0.06 4.64; C5 -0.20 -0.13 2.93; H6 0.67 -0.38 2.30; N7 -1.31 0.02 2.30; C8 -2.53 0.32 3.04; H9 -2.58 1.40 3.26; H10 -2.59 -0.25 3.98; H11 -3.39 0.08 2.40; Al(s) -1.35 -0.02 0.23"}, "run_times": ["a search for a fragment's poses with the learned potential PET-MAD (75 atoms): 413 s on 16 vCPUs (AMD EPYC).", "relaxations with a learned potential, and not DFT (75 atoms): 21 s on one shared H100.", "rev-vdW-DF2 relaxation of a slab, 6 runs (64 to 75 atoms): 23 to 231 s each on 16 vCPUs (AMD EPYC).", "rev-vdW-DF2 single point on a slab, with a search for lower electronic states, 4 runs (64 to 75 atoms): 12 to 341 s each on 16 vCPUs (AMD EPYC).", "r²SCAN+rVV10 single point on a slab, with a search for lower electronic states, 2 runs (64 to 75 atoms): 68 to 132 s each on 16 vCPUs (AMD EPYC).", "optB88-vdW single point on a slab, with a search for lower electronic states, 2 runs (64 to 75 atoms): 25 to 51 s each on 16 vCPUs (AMD EPYC).", "RPBE single point on a slab, with a search for lower electronic states, 2 runs (64 to 75 atoms): 17 to 39 s each on 16 vCPUs (AMD EPYC).", "rev-vdW-DF2 force constants of an adsorbate by finite differences in the DFT code, 2 runs (75 atoms): 490 to 525 s each on 16 vCPUs (AMD EPYC)."]}